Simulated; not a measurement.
{"formula": "Ga2S3", "space_group": "Cc", "property": "Bader charges", "method": {"name": "r²SCAN, with Bader's analysis of the density", "program": "our DFT code", "known_error": "In our tests on over 100 crystals, our DFT code's and VASP's mean charges of an element differed by 0.01 e in the median, and by about 0.3 e at most, in perchlorates, where our DFT code's match a calculation with all the electrons."}, "notes": ["A Bader charge is not an oxidation state: in a salt it's usually smaller, and in an alloy it also counts how the atoms share the space.", "Our own script averages the atoms' charges, and gives any maximum of the density on a bond between two like atoms of a non-metal or metalloid to those atoms.", "The remaining notes are on the crystal's structure and ground state.", "The gap in r²SCAN is typically 20 to 30% too narrow, by our tests."], "values": {"mean_charges_e": {"Ga": 1.32, "S": -0.88}, "mean_basin_volumes_Å3": {"Ga": 12.5, "S": 28.3}}, "structure": {"cell": {"a": 11.254, "b": 6.458, "c": 7.059, "beta": 121.07}, "sites": [["Ga", "4a", 0, 0.0664, 0], ["Ga", "4a", 0.1591, 0.4023, 0.4903], ["S", "4a", 0.0303, 0.4128, 0.1076], ["S", "4a", 0.2021, 0.0893, 0.6343], ["S", "4a", 0.3631, 0.413, 0.117]], "relaxed_in": "r²SCAN", "starting_structure": "a measured one from the Crystallography Open Database"}, "ground_state": {"method": "r²SCAN", "program": "our DFT code", "energy_above_hull_meV_per_atom": 0, "magnetic_order": "none"}, "run_times": {"this_property": ["Our DFT code, r²SCAN single point with Bader charges (10 atoms, 180 k-points): 12 s on 4 vCPUs (AMD EPYC)."]}}